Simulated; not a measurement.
{"formula": "HgSe", "space_group": "F-43m", "property": "pair of antisites", "of": {"defect": "Hg and Se on each other's sites", "charge": 0}, "method": {"name": "r²SCAN+rVV10 supercell, relaxed in a fixed cell", "program": "dft", "known_error": "It wasn't checked against measurement; in seven tests a larger cell changed it by up to 0.34 eV, and may change it by more where the two atoms aren't neighbours or leave their sites."}, "notes": ["The values leave out spin–orbit coupling.", "The remaining notes are on the crystal's structure and ground state.", "A real form can lie above another if it is made at high pressure or temperature. DFT can also misrank two forms, as r²SCAN puts rutile above anatase, and hcp Co above bcc."], "caution": "The crystal's structure or ground state is in some doubt; see the notes after the results.", "values": {"energy_to_exchange_two_nearby_atoms_eV": null}, "structure": {"cell": {"a": 6.145}, "sites": [["Hg", "4a", 0, 0, 0], ["Se", "4c", 0.25, 0.25, 0.25]], "relaxed_in": "r²SCAN+rVV10", "starting_structure": "a measured one from the Crystallography Open Database"}, "ground_state": {"method": "r²SCAN+rVV10", "program": "dft", "energy_above_hull_meV_per_atom": 24, "magnetic_order": "none"}, "notes_on_the_results": {"notes": ["Its energy isn't settled. The electrons or holes that it frees crowd the bands of so small a supercell, which can make its energy far too high. In a supercell of 54 atoms that repeats every 13.0 Å, the calculation gave 3.22 eV for the exchange of Hg–Se (2.66 Å). A lone swap's energy in this crystal may be very different, so nothing here counts as a value. A learned potential (PET-OMat) gave DFT its first guess.", "The remaining notes are on the crystal's structure and ground state.", "The crystal lies 24 meV per atom above another structure of this formula, one from the Materials Project in space group P3_221.", "The ground state's bands, in r²SCAN+rVV10, touch or overlap only slightly, and that functional can close a real gap."]}, "run_times": {"this_property": ["The learned potential PET-OMat, relaxations of a supercell with an antisite pair (54 atoms, 1 defect position): 24 s on 16 vCPUs (AMD EPYC).", "r²SCAN+rVV10 relaxation in a fixed cell, 2 runs (54 atoms, 2×2×2 k-mesh): 41 s (5 steps) and 69 s (8 steps) on 16 vCPUs (AMD EPYC).", "r²SCAN+rVV10 single point, 2 runs (2 atoms): 4 s (6×6×6 k-mesh) and 8 s (15×15×15 k-mesh) on 4 vCPUs (AMD EPYC).", "r²SCAN+rVV10 single point (54 atoms, 5×5×5 k-mesh): 2.1 min on 16 vCPUs (AMD EPYC).", "Together these used 70 vCPU-minutes.", "Its runs, timed or not, include those on the perfect crystal."]}}